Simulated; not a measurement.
{"formula": "ZrSiO4", "space_group": "I4_1/amd", "property": "the thermal expansion, the Grüneisen parameter, and the volume and bulk modulus when warm", "method": {"name": "quasi-harmonic phonons, starting from the crystal as relaxed in r²SCAN", "program": "The DFT code; the learned potential PET-OMAD; the learned potential PET-MAD; the learned potential PET-OMat", "settings": {"functional": "PBEsol", "axes": false}, "run_in": "PBEsol", "by_quantity": ["bulk modulus: PBEsol, Reuss's bound at 300 K, on the crystal relaxed again in that", "Grüneisen parameter: PBEsol, quasi-harmonic to first order, at 300 K, on the crystal relaxed again in that", "heat capacity: PBEsol, quasi-harmonic to first order, at constant pressure, with the electrons' part, if any, at 300 K, on the crystal relaxed again in that", "linear thermal expansion: PBEsol, quasi-harmonic to first order, at 300 K, on the crystal relaxed again in that; a mean over directions", "mean linear thermal expansion: PBEsol, quasi-harmonic to first order, on the crystal relaxed again in that; a mean over directions"], "in_general": "Phonons at a few wavevectors are calculated with the crystal pulled and pushed, after relaxing it in the chosen functional. Grüneisen's relation gives the expansion, at the volume of 0 K. Further anharmonicity and magnetic disorder are left out. For 50 simple crystals at 300 K, PBEsol and r²SCAN were typically 5–10% off measurement, and one time in ten a quarter off (Adachi, 2009; Corruccini and Gniewek, 1961; others). The DFT code gives the forces and stresses. Our own scripts take the compliance and the phonons by finite differences, and sum over the modes. Learned potentials, on structures that they relaxed, usually guide the choice of wavevectors and swelling.", "caveats": ["Learned potentials only chose its wavevectors and screened its stability.", "This first-order formula was chosen here over the full quasi-harmonic one because it matched measured expansions better, and this crystal may have been among those compared."]}, "caution": "Some of these results are doubtful; see the notes after them.", "structure": {"origin_choice": 2, "cell": {"a": 6.624, "c": 5.988}, "sites": [["Zr", "4a", 0, 0.75, 0.125], ["Si", "4b", 0, 0.25, 0.375], ["O", "16h", 0, 0.066, 0.1959]], "relaxed_in": "r²SCAN", "starting_structure": "a measured one from the Crystallography Open Database"}, "values": {"mean_linear_thermal_expansion_at_300_K_by_PBEsol_in_10⁻⁶/K": 2.8, "mean_linear_thermal_expansion_from_300_to_1000_K_by_PBEsol_in_10⁻⁶/K": 4.0, "mean_Grüneisen_parameter_at_300_K_by_PBEsol": 0.69, "thermal_pressure_coefficient_at_300_K_by_PBEsol_in_MPa/K": 1.76, "Reuss_bulk_modulus_at_300_K_by_PBEsol_in_GPa": "210.5 (and 217.3 at 0 K without vibrations)", "heat_capacity_at_constant_pressure_at_300_K_by_PBEsol_in_J/(K·mol_of_atoms)": 16.9, "volume_at_300_K_with_vibrations_by_PBEsol_in_Å³_per_atom": "10.98 (and 10.90 without them)", "mean_linear_thermal_expansion_at_300_K_in_the_full_quasi-harmonic_approximation_by_PBEsol_in_10⁻⁶/K": 2.8, "share_of_the_positive_part_of_the_expansion_at_300_K_that_modes_with_a_negative_Grüneisen_parameter_cancel_by_PBEsol_in_%": 18}, "notes_on_the_results": {"notes": ["Thermal expansion, quasi-harmonic to first order, in the DFT code with PBEsol, after relaxing the crystal again in that method, to 10.90 Å³ per atom. The phonons are frozen waves at 3 special wavevectors, in supercells of up to 48 atoms, with the crystal pulled and pushed by up to 0.8%. As a check, a set that samples the zone more coarsely (2 special wavevectors, in supercells of up to 24 atoms) gives a mean coefficient of 3.0 × 10⁻⁶/K and a mean Grüneisen parameter of 0.73. Both sets were chosen by the learned potentials PET-OMAD and PET-MAD, which give 2.9 and 3.2 × 10⁻⁶/K for the mean coefficient, on structures that the potentials relaxed and DFT didn't.", "At 300 K the mean linear coefficient is 2.8 × 10⁻⁶/K. The mean coefficient is 0.6 at 100 K, 1.9 at 200 K, 3.4 at 400 K, 3.8 at 500 K, 4.2 at 700 K, 4.5 at 1000 K and 4.6 at 1300 K, and averages 4.0 from 300 to 1000 K. The modes and the stiffness are kept as at 0 K, so a real crystal's coefficient usually rises further when hot.", "At 300 K the coefficient is the mean Grüneisen parameter, 0.69, times the heat capacity, 2.56 J/(K cm³), over three times the bulk modulus, 211.6 GPa by Reuss's bound, all at the volume that zero-point motion gives at 0 K. The first two multiply to the thermal pressure coefficient, by which the pressure rises at fixed volume: 1.76 MPa/K. The full quasi-harmonic approximation, which lets the crystal soften as it swells and here, as a simplification, takes each frequency as a straight line in the strain, gives 2.8 × 10⁻⁶/K, and in insulators tends to overshoot.", "The lowest third of the modes, at 203 cm⁻¹ on average and with 53% of their kinetic energy on O, have a Grüneisen parameter of 0.23, and add 0.4 × 10⁻⁶/K to the mean coefficient. For the middle third (378 cm⁻¹, 74% on O) those are 1.12 and 1.7, and for the highest (805 cm⁻¹, 73% on O) 0.97 and 0.7. In the coarser set of wavevectors the parameters differ from these by up to 0.10, and the frequencies by up to 2%. Modes with a negative Grüneisen parameter cancel 18% of what the rest adds. In the coarser set that share is 15%.", "Zero-point motion changes the static crystal's volume by +0.58%, and warming to 300 K by a further +0.11%, which makes 10.98 Å³ per atom. That takes the bulk modulus from the static crystal's 217.3 GPa to 210.5. The heat capacity at 300 K is 16.9 J/(K·mol of atoms) at constant volume, and 16.9 at constant pressure.", "The calculated modes' frequencies follow, in cm⁻¹ at the volume of 0 K, with each one's Grüneisen parameter under an even pressure in brackets. At q = (1/2, 0, 0), which stands for 50.0% of the zone: 72 (−0.92), 113 (0.72), 173 (−1.72), 185 (1.17), 194 (2.13), 212 (−0.19), 213 (1.11), 227 (0.31), 231 (−0.55), 235 (−0.90), 267 (−0.05), 268 (1.15), 297 (0.18), 308 (1.94), 330 (1.67), 332 (2.20), 344 (1.72), 353 (1.59), 358 (1.12), 362 (1.57), 405 (0.02), 464 (0.22), 474 (0.74), 496 (0.35), 527 (0.37), 529 (0.76), 592 (0.85), 611 (0.83), 841 (1.44), 891 (1.36), 901 (1.28), 908 (1.30), 922 (1.26), 949 (1.27), 987 (1.27), 1018 (1.26). At q = (0, 0, 1/2), which stands for 25.0% of the zone: 2 × 115 (0.24), 2 × 160 (0.16), 167 (−3.14), 2 × 197 (−0.53), 219 (1.38), 234 (1.06), 257 (−0.68), 266 (−0.70), 2 × 286 (1.40), 2 × 332 (3.24), 335 (0.90), 353 (0.10), 366 (0.71), 2 × 369 (1.55), 2 × 449 (0.29), 451 (0.81), 2 × 492 (0.29), 495 (0.92), 611 (0.78), 649 (0.78), 2 × 849 (1.40), 2 × 894 (1.31), 913 (1.28), 923 (1.25), 965 (1.35), 1079 (1.12). At q = (1/2, 1/2, 1/2), which stands for 25.0% of the zone: 2 × 165 (0.82), 2 × 183 (0.61), 2 × 194 (−0.69), 2 × 203 (1.66), 2 × 273 (0.53), 2 × 278 (0.89), 2 × 305 (−0.15), 2 × 316 (2.35), 2 × 346 (1.04), 2 × 366 (1.35), 2 × 447 (0.09), 2 × 478 (0.80), 2 × 492 (0.26), 2 × 632 (0.92), 2 × 865 (1.41), 2 × 919 (1.25), 2 × 919 (1.42), 2 × 1005 (1.17). Here q is in the reciprocal axes of the conventional cell.", "In DFT the crystal is stable at the wavevectors that were calculated, near the volume that zero-point motion gives it, and hasn't been tested elsewhere. It is stable throughout the zone in the learned potentials PET-OMAD, PET-MAD and PET-OMat, on structures that the potentials relaxed and DFT didn't. Left out are defects, melting and other changes of phase, and any anharmonicity beyond the modes' shift with strain."]}, "run_times": {"this_calculation": ["PBEsol single point, 48 runs: from 1 s (12 atoms, 4×4×4 k-mesh) to 20 s (48 atoms, 16 k-points) on 4 vCPUs, summing to 8.6 min.", "PBEsol single point, 6 runs (48 atoms, 3×3×3 k-mesh): 11 to 21 s each on 16 vCPUs, summing to 85 s.", "PBEsol relaxation (12 atoms, 4×4×4 k-mesh, 7 steps): 25 s on 4 vCPUs (Intel Xeon).", "The learned potential PET-OMAD, relaxation, and quasi-harmonic phonons in supercells (12-atom unit cell): 60 s on 4 vCPUs (AMD EPYC).", "The learned potential PET-MAD, relaxation, and quasi-harmonic phonons in supercells (12-atom unit cell): 82 s on 4 vCPUs (AMD EPYC).", "The learned potential PET-OMat, relaxation, and quasi-harmonic phonons in supercells (12-atom unit cell): 59 s on 4 vCPUs (AMD EPYC).", "Together these used 72 vCPU-minutes."]}}